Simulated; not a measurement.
{"formula": "Zn3Sn2O7", "space_group": "Cmc2_1", "property": "Bader charges", "method": {"name": "r²SCAN, with Bader's analysis of the density", "program": "our DFT code", "known_error": "In our tests on over 100 crystals, our DFT code's and VASP's mean charges of an element differed by 0.01 e in the median, and by about 0.3 e at most, in perchlorates, where our DFT code's match a calculation with all the electrons."}, "notes": ["A Bader charge is not an oxidation state: in a salt it's usually smaller, and in an alloy it also counts how the atoms share the space.", "Our own script averages the atoms' charges, and gives any maximum of the density on a bond between two like atoms of a non-metal or metalloid to those atoms.", "The values leave out spin–orbit coupling.", "The remaining notes are on the crystal's structure and ground state.", "The gap of an oxide of Zn, Cd, In or tetravalent Sn in r²SCAN is often half the real one."], "values": {"mean_charges_e": {"Zn": 1.33, "Sn": 2.58, "O": -1.31}, "mean_basin_volumes_Å3": {"Zn": 9.7, "Sn": 9.8, "O": 12.0}}, "structure": {"cell": {"a": 18.785, "b": 5.327, "c": 5.312}, "sites": [["Zn", "4a", 0, 0.2465, 0], ["Zn", "8b", 0.2045, 0.2764, 0.0667], ["Sn", "8b", 0.1038, 0.2473, 0.5294], ["O", "4a", 0, 0.1204, 0.6242], ["O", "8b", 0.0745, 0.4185, 0.2014], ["O", "8b", 0.1358, 0.0826, 0.8558], ["O", "8b", 0.2056, 0.3692, 0.4386]], "relaxed_in": "r²SCAN", "starting_structure": "a calculated one from the Alexandria database"}, "ground_state": {"method": "r²SCAN", "program": "our DFT code", "energy_above_hull_meV_per_atom": 55, "magnetic_order": "none"}, "run_times": {"this_property": ["Our DFT code, r²SCAN single point with Bader charges (24 atoms, 144 k-points): 49 s on 4 vCPUs (AMD EPYC)."]}}